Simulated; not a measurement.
{"formula": "BaCuZnGa", "space_group": "R3m", "property": "plasma frequency and Fermi velocity", "method": {"name": "r²SCAN", "program": "The DFT code and BoltzTraP2 26.3.1", "known_error": "In our tests on 28 metals, its plasma frequencies missed the measured ones by 13% in the median and were mostly too high, most of all in the magnets Fe and FeSn, at 1.7 and 2.6 times the measured."}, "notes": ["BoltzTraP2 interpolated the bands from 638 irreducible k-points. The sums over the Fermi surface are at 300 K, without spin–orbit coupling. The plasma frequency is Drude's, unscreened. All electrons are taken to have one mean free path λ, which isn't calculated. Correlations that make electrons heavier are left out."], "values": {"plasma_frequency_eV": 4.47, "rms_fermi_velocity_1e5_m_per_s": 5.78, "resistivity_times_mean_free_path_1e-16_ohm_m2": 16.8, "lowest_plasma_frequency_eV": 3.01, "highest_plasma_frequency_eV": 5.04, "resistivity_times_mean_free_path_along_best_axis_1e-16_ohm_m2": 14.5, "resistivity_times_mean_free_path_along_worst_axis_1e-16_ohm_m2": 24.9}, "structure": {"cell": {"a": 4.304, "c": 17.67}, "sites": [["Ba", "3a", 0, 0, 0], ["Cu", "3a", 0, 0, 0.1852], ["Zn", "3a", 0, 0, 0.5115], ["Ga", "3a", 0, 0, 0.8064]], "relaxed_in": "r²SCAN", "starting_structure": "a calculated one from the Alexandria database"}, "ground_state": {"method": "r²SCAN", "program": "dft", "energy_above_hull_meV_per_atom": 47, "magnetic_order": "none"}, "notes_on_the_results": {"notes": ["The plasma frequency is 5.04 eV in the ab plane and 3.01 along c, with a root mean square of 4.47. On their own k-mesh, these sums have 0.54 states per eV and atom at the Fermi level.", "The resistivity times λ is 14.5 × 10⁻¹⁶ Ω m² in the ab plane and 24.9 along c, with a harmonic mean of 16.8."]}, "run_times": {"this_property": ["r²SCAN single point with band energies, 4 runs (4 atoms, 500 k-points): from 13 s (bands at 98 k-points) to 27 s (bands at 320 k-points) on 4 vCPUs (AMD EPYC), summing to 79 s.", "r²SCAN single point with band energies (4 atoms, 500 k-points, bands at 638 k-points): 10 s on 16 vCPUs (AMD EPYC).", "BoltzTraP2, band interpolation and Boltzmann transport, 3 runs (4 atoms): from 9 s (4 bands, 98 irreducible k-points) to 11 s (4 bands, 264 irreducible k-points) on 4 vCPUs (AMD EPYC), summing to 30 s.", "Together these used 9.9 vCPU-minutes."]}}